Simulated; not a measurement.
{"formula": "Ba3Nb2O5S2", "space_group": "I4/mmm", "property": "electric field gradients and quadrupole couplings", "method": {"name": "r²SCAN", "program": "dft", "known_error": "In our tests on 74 crystals, 83 quadrupole couplings of various elements lay typically 10% from the measured ones, and within 25% four times in five, though small ones can be far off."}, "notes": ["The gradients are for atoms at rest. Vzz is the tensor's principal value of largest size. A coupling is the size of eQVzz/h, for the isotope's tabulated quadrupole moment Q (Stone, IAEA, INDC(NDS)-0833, 2021). A site's number counts its element's sites in the structure's order."], "caution": "Some of these results are doubtful; see the notes after them.", "values": {"sites": {"Ba1": {"Vzz_1e21_V_per_m2": -2.05, "asymmetry": 0.0, "isotope": "137Ba", "quadrupole_coupling_size_MHz": 11.7, "highest_NQR_line_MHz": 5.86}, "Ba2": {"Vzz_1e21_V_per_m2": 11.5, "asymmetry": 0.0, "isotope": "137Ba", "quadrupole_coupling_size_MHz": 65.3, "highest_NQR_line_MHz": 32.7}, "Nb": {"Vzz_1e21_V_per_m2": -1.05, "asymmetry": 0.0, "Vzz_axis": "along c (towards a neighbouring O)", "isotope": "93Nb", "quadrupole_coupling_size_MHz": 8.1, "highest_NQR_line_MHz": 1.35}, "O1": {"Vzz_1e21_V_per_m2": 0.81, "asymmetry": 0.0, "isotope": "17O", "quadrupole_coupling_size_MHz": 0.499, "highest_NQR_line_MHz": 0.15}, "O2": {"Vzz_1e21_V_per_m2": 1.64, "asymmetry": 0.17, "isotope": "17O", "quadrupole_coupling_size_MHz": 1.02, "highest_NQR_line_MHz": 0.303}, "S": {"Vzz_1e21_V_per_m2": 4.61, "asymmetry": 0.0, "isotope": "33S", "quadrupole_coupling_size_MHz": 7.73, "highest_NQR_line_MHz": 3.87}}}, "structure": {"cell": {"a": 4.196, "c": 23.894}, "sites": [["Ba", "2a", 0, 0, 0], ["Ba", "4e", 0, 0, 0.1721], ["Nb", "4e", 0, 0, 0.4162], ["O", "2b", 0, 0, 0.5], ["O", "8g", 0, 0.5, 0.0837], ["S", "4e", 0, 0, 0.3081]], "relaxed_in": "r²SCAN", "starting_structure": "a calculated one from the Alexandria database"}, "ground_state": {"method": "r²SCAN", "program": "dft", "energy_above_hull_meV_per_atom": 71, "magnetic_order": "none"}, "notes_on_the_results": {"notes": ["At Nb, a coarser mesh of k-points changes the gradient by 15%.", "By Löwdin's projections, Nb's d orbitals hold 3.40 electrons, and dxy + dx²−y² − (dxz + dyz)/2 − dz² is −0.13, with z along the axis of Vzz. These counts move charge from anions to cations, so they compare only between sites with like neighbours, and to about 0.03 electron. A positive imbalance makes Vzz more positive, but uneven p orbitals, which aren't counted, often outweigh it.", "At Ba1, Ba2, O1, O2 and S, a coarser mesh of k-points may change the gradient by up to a quarter, or by 0.04 × 10²¹ V/m² where it is small."]}, "run_times": {"this_property": ["r²SCAN single point with electric field gradients (12 atoms, 1,125 k-points): 6 s on 16 vCPUs (AMD EPYC).", "r²SCAN single point with electric field gradients (12 atoms, 576 k-points): 16 s on 4 vCPUs (AMD EPYC).", "r²SCAN single point (12 atoms, 576 k-points): 20 s on 4 vCPUs (AMD EPYC).", "Together these used 4.0 vCPU-minutes."]}}